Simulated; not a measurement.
{"formula": "Ca3IrO6", "space_group": "R-3", "property": "band gap", "method": {"name": "HSE06, without phonons or spin–orbit coupling", "program": "dft", "known_error": "In our one test on a magnet of a 4d or 5d metal HSE06's gap was about 2 eV wider than the measured one, and in 44 magnetic insulators of 3d metals it missed by 0.7 eV on average."}, "notes": ["Spin–orbit coupling, which is left out, may change this gap.", "Coordinates of k are in the reciprocal axes of the conventional cell.", "The remaining notes are on the crystal's structure and ground state.", "The magnetic orders were compared without spin–orbit coupling, which is strong on Ir, and can change which is lowest.", "r²SCAN can choose the wrong magnetic order, or give one to a crystal that really has none."], "values": {"band_gap_eV": 2.25, "gap_type": "direct", "valence_top_at": "zone-boundary point k = (0.5, 0, 0.5)", "conduction_bottom_at": "zone-boundary point k = (0.5, 0, 0.5)", "least_direct_gap_eV": 2.25, "band_gap_with_spin_orbit_eV": null}, "structure": {"cell": {"a": 9.362, "c": 10.914}, "sites": [["Ca", "18f", 0.042, 0.2697, 0.204], ["Ir", "3a", 0, 0, 0], ["Ir", "3b", 0, 0, 0.5], ["O", "18f", 0.027, 0.1786, 0.8956], ["O", "18f", 0.027, 0.1861, 0.4035]], "relaxed_in": "r²SCAN", "starting_structure": "a calculated one from the Open Quantum Materials Database"}, "ground_state": {"method": "r²SCAN", "program": "dft", "energy_above_hull_meV_per_atom": 0, "band_gap_eV": 1.04, "band_gap_with_spin_orbit_eV": 0.85, "magnetic_order": "ferrimagnetic"}, "notes_on_the_results": {"notes": ["Both edges belong to the spin of the negative moments.", "HSE06 with spin–orbit coupling isn't set up here for magnets. The change that the coupling makes in r²SCAN would leave a gap of 2.06 eV, but what it does to this partly filled shell there needn't hold in HSE06.", "The remaining notes are on the crystal's structure and ground state.", "Its opposed Ir moments are equal, as in an antiferromagnet, and it counts as ferrimagnetic only because no symmetry relates their sites."]}, "run_times": {"this_property": ["HSE06 single point (20 atoms, 32 k-points, spin-polarised): 54 s on 16 vCPUs (AMD EPYC)."]}}